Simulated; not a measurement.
{"formula": "Hf4VSn3", "space_group": "I4/mcm", "property": "Mössbauer parameters", "of": {"nucleus": "119Sn"}, "method": {"name": "r²SCAN", "program": "dft", "known_error": "In our tests its isomer shifts missed 27 measured ones by 0.12 mm/s on average, and its splittings were typically a quarter off, and too large for tin(II)."}, "notes": ["The parameters are for atoms at rest. Velocities are for the γ ray of 23.87 keV. The splitting has the sign of eQVzz, for the excited level's tabulated quadrupole moment Q of −132 mb (Stone, IAEA, INDC(NDS)-0833, 2021). A site's number counts its element's sites in the structure's order.", "The hyperfine field rests on the calculated magnetic order, leaves out its orbital and dipolar parts, and isn't given as a value. At Sb in Pd₂MnSb it was 15% too large (Phys. Rev. C 13, OSTI 7362589).", "The isomer shift is against CaSnO₃ or SnO₂, from the density at the nucleus by a straight line that is fitted to the measured shifts of 27 sites. How well it ranks similar crystals hasn't been tested.", "Spin–orbit coupling is left out, which can move the gradients at and beside Hf and Sn. In our tests it moved some heavy elements' by next to nothing, and Bi's in Bi₂Se₃ by over half.", "The gradients are those of the magnetic state, whose order, uneven filling of the orbitals or slight distortion can give a site a gradient or an asymmetry that the structure's symmetry forbids.", "The remaining notes are on the crystal's structure and ground state.", "r²SCAN can give a metal moments that are too large, or that the real one lacks, and can choose the wrong order."], "values": {"sites": {"Sn1": {"isomer_shift_mm_per_s": 1.6, "quadrupole_splitting_mm_per_s": -1.1, "Vzz_1e21_V_per_m2": 13.3, "asymmetry": 0, "Vzz_axis": "along c (towards a neighbouring Sn)", "contact_hyperfine_field_T": null}, "Sn2": {"isomer_shift_mm_per_s": 1.54, "quadrupole_splitting_mm_per_s": -0.78, "Vzz_1e21_V_per_m2": 9.28, "asymmetry": 0.23, "Vzz_axis": "along c", "contact_hyperfine_field_T": null}}, "mean_isomer_shift_mm_per_s": 1.56}, "structure": {"cell": {"a": 10.99, "c": 5.514}, "sites": [["Hf", "16k", 0.0803, 0.2237, 0], ["V", "4b", 0, 0.5, 0.25], ["Sn", "4a", 0, 0, 0.25], ["Sn", "8h", 0.1575, 0.6575, 0]], "relaxed_in": "r²SCAN", "starting_structure": "a calculated one from the Alexandria database"}, "ground_state": {"method": "r²SCAN", "program": "dft", "energy_above_hull_meV_per_atom": 56, "magnetic_order": "antiferromagnetic"}, "notes_on_the_results": {"notes": ["At Sn1 the calculation gives a contact hyperfine field of zero.", "At Sn2 the calculation gives a contact hyperfine field of zero.", "By Löwdin's projections, Sn1's valence shell holds 1.21 s and 3.07 p electrons, of which the p orbital along the axis of Vzz holds 0.85 electrons, and the two across it 1.11 each on average; Sn2's valence shell holds 1.29 s and 3.21 p electrons, of which the p orbital along the axis of Vzz holds 1.02 electrons, and the two across it 1.09 each on average. These counts move charge from anions to cations, so they compare only between sites with like neighbours, and to about 0.03 electron. In our tests such counts followed large changes of a gradient, but not always those of about 10%. In a few test crystals an s electron was worth about +3.6 mm/s of shift, and a p electron −0.4."]}, "run_times": {"this_property": ["r²SCAN single point with electric field gradients, 2 runs (16 atoms, spin-polarised): 2.5 min (320 k-points) and 3.3 min (648 k-points) on 16 vCPUs (Intel Xeon).", "r²SCAN single point (16 atoms, 320 k-points, spin-polarised): 3.0 min on 16 vCPUs (Intel Xeon).", "Together these used 2.3 vCPU-hours."]}}